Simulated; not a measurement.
{"formula": "Ag2SnTe3", "space_group": "Imm2", "property": "band gap", "method": {"name": "HSE06, without phonons or spin–orbit coupling, but for the values that name the coupling", "program": "dft", "known_error": "In our tests HSE06 closed several narrow gaps, of up to 0.3 eV, and an optical one of 0.75 eV. A zero can also be false where the real crystal has a lower symmetry."}, "notes": ["The calculation keeps the crystal's symmetry, so it could miss a gap that needs orbitals or charges to order, or atoms to pair.", "The remaining notes are on the crystal's structure and ground state.", "r²SCAN+rVV10 puts Cu's and Ag's filled d levels too high, so such a compound's gap is typically 0.6 to 1.1 eV too narrow, and can close."], "values": {"band_gap_eV": 0.0, "band_gap_with_spin_orbit_eV": 0.0}, "measured": ["Measured on Ag2SnTe3 (phase not stated): band gap 0.08 eV (thermal gap, transport).", "Measured on Ag2SnTe3 (phase not stated): band gap 0.08 eV (electrical)."], "structure": {"cell": {"a": 4.559, "b": 13.509, "c": 6.414}, "sites": [["Ag", "4d", 0, 0.3336, 0], ["Sn", "2a", 0, 0, 0.0315], ["Te", "2b", 0, 0.5, 0.2583], ["Te", "4d", 0, 0.1709, 0.2625]], "relaxed_in": "r²SCAN+rVV10", "starting_structure": "a calculated one, made by putting other elements into a structure from the Materials Project or the Crystallography Open Database and relaxing it with the learned potential PET-OMat"}, "ground_state": {"method": "r²SCAN+rVV10", "program": "dft", "energy_above_hull_meV_per_atom": 41, "band_gap_eV": 0.0, "band_gap_with_spin_orbit_eV": 0.0, "magnetic_order": "none"}, "notes_on_the_results": {"notes": ["The bands touch, cross or nearly do, so any gap is under 0.05 eV.", "The band edges aren't followed once the gap has closed, so how far the bands overlap or have crossed is unknown.", "When HSE06 is made self-consistent with spin–orbit coupling, any gap is still under 0.05 eV."]}, "run_times": {"this_property": ["HSE06 single point with band energies (6 atoms, 72 k-points, bands at 6 k-points): 1.8 min on 16 vCPUs (AMD EPYC).", "HSE06 single point (6 atoms, 72 k-points): 57 s on 16 vCPUs (Intel Xeon).", "HSE06+SOC single point with band energies (6 atoms, 72 k-points, bands at 2 k-points): 12 min on 16 vCPUs (AMD EPYC).", "Together these used 3.8 vCPU-hours."]}}